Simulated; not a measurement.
{"formula": "BaMgPt2In", "space_group": "I-4m2", "property": "orbital make-up of the electronic states", "method": {"name": "r²SCAN, with Löwdin's projections of the states", "program": "our DFT code", "known_error": "In our tests on 61 crystals, our DFT code and VASP agreed within 0.05 eV on a centre and 1 point on a share nine times in ten, but another choice of orbitals often changes a share by 10 to 60% of itself, and typically moves a centre by 0.1 eV, or by 0.3 for an early metal's d and 0.7 for a metal's p."}, "notes": ["Our DFT code projects the states on free atoms' orbitals, made orthogonal by Löwdin's method, and our own script averages over energy, so counts and shares are approximate.", "A shell's centre is the mean energy of the middle 80% of its filled states, over all its element's atoms, and its marks are the means around their 10% and 90% points. Its count includes its share of the bonds, so a formally empty shell has one too.", "Energies are from the Fermi level, and states are counted down to −12 eV, or −17 for Ba 5p, In 5s and In 5p. A shell may have gaps between its marks, so its centre is a mean and needn't be a level. Weight in a distant band can pull a mark far out, and the centre too.", "Densities of states are of both spins, and are converged to about 5%, except beside narrow peaks and in dips. Those at the Fermi level are averaged over about 0.1 eV, so beside a steep edge they take in its tail.", "The rest of the states lies in shells that aren't named, such as most elements' outer s, or in no orbital, as between the atoms. Most metals' empty p shells aren't projected on, so their neighbours' counts and shares take in part of that weight.", "The empty d shell of Ba is projected on for the shares, and not for the counts.", "The d shell of Ba is wide enough to take in part of the neighbours' states, so its weight at the Fermi level can be too high.", "These states are calculated without spin–orbit coupling, which would split Ba 5p, In 5p and Pt 5d."], "structure": {"cell": {"a": 4.429, "c": 11.947}, "sites": [["Ba", "2a", 0, 0, 0], ["Mg", "2c", 0, 0.5, 0.25], ["Pt", "4e", 0, 0, 0.3861], ["In", "2d", 0, 0.5, 0.75]], "relaxed_in": "r²SCAN", "starting_structure": "a calculated one from the Open Quantum Materials Database"}, "values": {"filled_shells": {"Ba 5p": {"electrons_per_atom": 6.0, "centre_eV": -13.47, "lower_mark_eV": -13.6, "upper_mark_eV": -12.8}, "Pt 5d": {"electrons_per_atom": 9.3, "centre_eV": -3.09, "lower_mark_eV": -4.1, "upper_mark_eV": -2.0}, "In 5s": {"electrons_per_atom": 1.5, "centre_eV": -5.8, "lower_mark_eV": -7.7, "upper_mark_eV": -1.1}, "In 5p": {"electrons_per_atom": 2.4, "centre_eV": -3.24, "lower_mark_eV": -6.0, "upper_mark_eV": -0.4}}, "states_at_the_fermi_level_per_eV_per_atom": 0.46, "mean_states_per_eV_per_atom_in_ranges_from_the_fermi_level": {"−1.5 to 0 eV": 0.35, "−0.3 to 0 eV": 0.48, "0 to 0.3 eV": 0.45, "0 to 1.5 eV": 0.55}, "shares_at_the_fermi_level_percent": {"In 5p": 29, "Pt 5d": 21, "Ba 5d": 21, "In 5s": 4, "the rest": 26}, "states_at_the_fermi_level_per_eV_per_atom_of_its_element": {"Ba 5d": 0.48, "Pt 5d": 0.24, "In 5s": 0.088, "In 5p": 0.66}}, "ground_state": {"method": "r²SCAN", "program": "our DFT code", "energy_above_hull_meV_per_atom": 27, "magnetic_order": "none"}, "notes_on_the_results": {"notes": ["Within 1.5 eV of the Fermi level the density of states, per eV and atom and averaged over about 0.1 eV, is highest (0.67) at +0.85 eV. Within 1.5 eV of the Fermi level it is lowest (0.24) at −0.75 eV."]}, "run_times": {"this_property": ["Our DFT code, r²SCAN single point with density of states, 2 runs (5 atoms, 9×9×9 k-mesh, 16×16×16 k-mesh for the density of states): 19 to 22 s each on 16 vCPUs (AMD EPYC).", "Of these, the runs added for the analysis of the shells (methods run: r²SCAN) used 5.9 vCPU-minutes.", "Of these, the runs added for the analysis of the Fermi level (methods run: r²SCAN) used 5.1 vCPU-minutes.", "A calculation may also rest on runs that weren't added for it."]}}